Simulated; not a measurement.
{"formula": "La2MgPdO6", "space_group": "R-3", "property": "elastic stiffness", "method": {"name": "r²SCAN, from the stresses under small strains with the atoms relaxed, at 0 K", "program": "dft", "known_error": "In our tests of r²SCAN on semiconductors and insulators without moments, the bulk modulus was typically 6% from the measured one (167 crystals), and the shear modulus 4%, mostly too high (57)."}, "notes": ["The remaining notes are on the crystal's structure and ground state.", "In our tests on compounds of Rh, Ir, Pd, Pt or Au with oxygen or a halogen, the gap in r²SCAN was typically 30 to 50% narrower than HSE06's, which may itself be too wide."], "caution": "Some of these results are doubtful; see the notes after them.", "structure": {"cell": {"a": 5.637, "c": 13.355}, "sites": [["La", "6c", 0, 0, 0.251], ["Mg", "3a", 0, 0, 0], ["Pd", "3b", 0, 0, 0.5], ["O", "18f", 0.0054, 0.4289, 0.2499]], "relaxed_in": "r²SCAN", "starting_structure": "a calculated one from the Open Quantum Materials Database"}, "values": {"bulk_modulus_GPa": null, "shear_modulus_GPa": null, "young_modulus_GPa": null, "poisson_ratio": null, "elastically_stable": null, "elastic_constants_GPa": null, "density_g_per_cm3": 6.84}, "ground_state": {"method": "r²SCAN", "program": "dft", "energy_above_hull_meV_per_atom": 7, "magnetic_order": "none"}, "notes_on_the_results": {"notes": ["A strain of about 1% moves atoms by up to 0.16 Å, too far for the stresses to be taken as linear in it, so there are no reliable elastic constants. The crystal is very soft along that motion, or unstable. Atoms of the site O move furthest, one of them roughly along [111], under the strain ε₃ = +1%, ε₄ = +1.5% (x along a and y in the plane of a and b).", "A linear fit to the stresses all the same gives, in GPa, C₁₁ = 253, C₁₂ = 118, C₁₃ = 119, C₃₃ = 213, C₄₄ = 80.5, C₁₄ = −9.8, C₁₅ = 19.9 (atoms relaxed under strains of about 1%, x along a and y in the plane of a and b). Hill's mean of those gives a bulk modulus of 159 GPa and a shear modulus of 66.7 GPa. These numbers may be far off, and don't count as results.", "The remaining notes are on the crystal's structure and ground state.", "The crystal lies 7 meV per atom above another structure of this formula, one from Alexandria in space group P2_1/c."]}, "run_times": {"this_property": ["r²SCAN relaxation in a fixed cell for the elastic constants, 4 runs (10 atoms, 162 k-points): from 12 s (4 steps) to 32 s (10 steps) on 16 vCPUs (AMD EPYC), summing to 73 s."]}}